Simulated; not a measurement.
{"formula": "La3Co3Cu", "space_group": "Cmcm", "property": "electric field gradients and quadrupole couplings", "method": {"name": "r²SCAN", "program": "dft", "known_error": "In our tests on 74 crystals, none a known magnet or with a U, 83 quadrupole couplings lay typically 10% from the measured ones, but small ones can be far off, and in four salts with nearly degenerate d orbitals Fe's Mössbauer splittings were mostly 1.6 to 3 times too large."}, "notes": ["The gradients are for atoms at rest. Vzz is the tensor's principal value of largest size. A coupling is the size of eQVzz/h, for the isotope's tabulated quadrupole moment Q (Stone, IAEA, INDC(NDS)-0833, 2021). A site's number counts its element's sites in the structure's order.", "The gradients are those of the magnetic state, whose order, uneven filling of the orbitals or slight distortion can give a site a gradient or an asymmetry that the structure's symmetry forbids. Where it makes a site's atoms differ, the largest is given. An NQR line leaves out the hyperfine field of that order, which would split it.", "The remaining notes are on the crystal's structure and ground state.", "r²SCAN puts the magnetic metals Cr, Fe and Co too low in energy beside many of their compounds, so one that has been made can seem unstable, most of all where that element is among its competing phases.", "r²SCAN can give a metal moments that are too large, or that the real one lacks, and can choose the wrong order."], "structure": {"cell": {"a": 4.489, "b": 10.414, "c": 12.512}, "sites": [["La", "4c", 0, 0.0287, 0.25], ["La", "8f", 0, 0.2638, 0.6018], ["Co", "4c", 0, 0.3426, 0.25], ["Co", "8f", 0, 0.441, 0.0822], ["Cu", "4a", 0, 0, 0]], "relaxed_in": "r²SCAN", "starting_structure": "a calculated one from the Alexandria database"}, "values": {"sites": {"La1": {"Vzz_1e21_V_per_m2": 5.36, "asymmetry": 0.45, "isotope": "139La", "quadrupole_coupling_size_MHz": 26.7, "highest_NQR_line_MHz": 5.6}, "La2": {"Vzz_1e21_V_per_m2": 13.7, "asymmetry": 0.32, "isotope": "139La", "quadrupole_coupling_size_MHz": 68.1, "highest_NQR_line_MHz": 14.4}, "Co1": {"Vzz_1e21_V_per_m2": 2.14, "asymmetry": 0.59, "isotope": "59Co", "quadrupole_coupling_size_MHz": 21.7, "highest_NQR_line_MHz": 4.48}, "Co2": {"Vzz_1e21_V_per_m2": -2.45, "asymmetry": 0.44, "isotope": "59Co", "quadrupole_coupling_size_MHz": 24.8, "highest_NQR_line_MHz": 5.22}, "Cu": {"Vzz_1e21_V_per_m2": -6.29, "asymmetry": 0.2, "Vzz_axis": "along a", "isotope": "63Cu", "quadrupole_coupling_size_MHz": 33.5, "highest_NQR_line_MHz": 16.8}}}, "ground_state": {"method": "r²SCAN", "program": "dft", "energy_above_hull_meV_per_atom": 82, "magnetic_order": "antiferromagnetic"}, "notes_on_the_results": {"notes": ["By Löwdin's projections, Cu's d orbitals hold 9.70 electrons, and dxy + dx²−y² − (dxz + dyz)/2 − dz² is +0.02, with z along the axis of Vzz. These counts move charge from anions to cations, so they compare only between sites with like neighbours, and to about 0.03 electron. A positive imbalance makes Vzz more positive, but uneven p orbitals, which aren't counted, often outweigh it.", "At La1, La2, Co1 and Co2, a coarser mesh of k-points may change the gradient by up to a quarter, or by 0.04 × 10²¹ V/m² where it is small."]}, "run_times": {"this_property": ["r²SCAN single point with electric field gradients, 2 runs (28 atoms, spin-polarised): 2.3 min (84 k-points) and 3.1 min (192 k-points) on 16 vCPUs (Intel Xeon).", "r²SCAN single point (28 atoms, 162 k-points, spin-polarised): 3.6 min on 16 vCPUs (Intel Xeon).", "Together these used 2.4 vCPU-hours."]}}